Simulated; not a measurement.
{"formula": "Sc4Ni2RhAu", "space_group": "R-3m", "property": "electric field gradients and quadrupole couplings", "method": {"name": "r²SCAN", "program": "our DFT code", "known_error": "These runs use's own PAW data, which differ from the ground state's."}, "notes": ["The gradients are for atoms at rest. Vzz is the tensor's principal value of largest size. A coupling is the size of eQVzz/h, for the isotope's tabulated quadrupole moment Q (Stone, IAEA, INDC(NDS)-0833, 2021). A site's number counts its element's sites in the structure's order.", "Spin–orbit coupling is left out, which can move the gradients at and beside Au. In our tests it moved some heavy elements' by next to nothing, and Bi's in Bi₂Se₃ by over half."], "caution": "Some of these results are doubtful; see the notes after them.", "structure": {"cell": {"a": 4.564, "c": 22.507}, "sites": [["Sc", "6c", 0, 0, 0.1211], ["Sc", "6c", 0, 0, 0.3723], ["Ni", "6c", 0, 0, 0.2532], ["Rh", "3a", 0, 0, 0], ["Au", "3b", 0, 0, 0.5]], "relaxed_in": "r²SCAN", "starting_structure": "a calculated one from the Alexandria database"}, "values": {"sites": {"Sc1": {"Vzz_1e21_V_per_m2": -0.5, "asymmetry": 0.0, "isotope": "45Sc", "quadrupole_coupling_size_MHz": 2.64, "highest_NQR_line_MHz": 0.565}, "Sc2": {"Vzz_1e21_V_per_m2": 0.54, "asymmetry": 0.0, "isotope": "45Sc", "quadrupole_coupling_size_MHz": 2.85, "highest_NQR_line_MHz": 0.611}, "Ni": {"Vzz_1e21_V_per_m2": -0.29, "asymmetry": 0.0, "isotope": "61Ni", "quadrupole_coupling_size_MHz": 1.15, "highest_NQR_line_MHz": 0.574}, "Rh": {"Vzz_1e21_V_per_m2": 1.6, "asymmetry": 0.0}, "Au": {"Vzz_1e21_V_per_m2": -1.5, "asymmetry": 0.0, "Vzz_axis": "along c (towards a neighbouring Sc)", "isotope": "197Au", "quadrupole_coupling_size_MHz": 19.8, "highest_NQR_line_MHz": 9.92}}}, "ground_state": {"method": "r²SCAN", "program": "our DFT code", "energy_above_hull_meV_per_atom": 33, "magnetic_order": "none"}, "notes_on_the_results": {"notes": ["By Löwdin's projections in our DFT code, Au's d orbitals hold 9.57 electrons, and dxy + dx²−y² − (dxz + dyz)/2 − dz² is 0.00, with z along the axis of Vzz. These counts move charge from anions to cations, so they compare only between sites with like neighbours, and to about 0.03 electron. A positive imbalance makes Vzz more positive, but uneven p orbitals, which aren't counted, often outweigh it.", "The gradient at Au is less sure than the known error says. Those of linear gold(I) were 11 to 38% too small, and those of square-planar gold(III) up to 1.9 mm/s off, most of all where the measured one is near zero.", "The gradient at Ni is less sure than the known error says. In our repeats of gradients over 0.3 × 10²¹ V/m² that passed our other checks, our DFT code's and VASP's sizes differed by over a quarter at 17 of 48 sites of Ni, against 4% of the sites of most other elements.", "At Sc1, Sc2, Ni and Rh, a coarser mesh of k-points may change the gradient by up to a quarter, or by 0.04 × 10²¹ V/m² where it is small."]}, "run_times": {"this_property": ["Our DFT code, r²SCAN single point with electric field gradients (8 atoms, 2,916 k-points): 1.9 min on 4 vCPUs (Intel Xeon).", "Our DFT code, r²SCAN single point with electric field gradients on a coarser k-mesh as a check (8 atoms, 1,372 k-points): 41 s on 4 vCPUs (Intel Xeon).", "Our DFT code, r²SCAN single point (8 atoms, 864 k-points): 28 s on 4 vCPUs (AMD EPYC).", "Together these used 12 vCPU-minutes."]}}